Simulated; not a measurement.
{"series": "Ions by the loss of Me from MoOₙMe, in the gas", "what_changes": "the number of O ligands, n", "about": "These values are gathered from the members' own records, and the series may have further members that aren't given here. A pair of members is compared in the methods that have both. The methods disagree on it if two put it in opposite orders, each by more than any stated margin, and it's otherwise too close to tell if one is within that margin. Signs are counted likewise. A percentage is null where the mean size is within the margin. Agreement between methods doesn't show that they're right.", "quantities": [{"quantity": "the threshold at 0 K of dissociative attachment, with the electron on what is lost, in eV", "methods_and_checks": ["A threshold is the least energy that an electron has to bring for the parts at rest, with no barrier or resonance calculated, and a negative one means that the step gives out energy. Single points in PySCF, in a triple-zeta basis with diffuse functions (quadruple zeta for CCSD(T)), on ωB97X-D3(BJ) structures, with a shared spin–orbit shift and, unless the value is vertical, zero-point energy. A member may never have been made. Each ion has the lowest form that any start reached. Other isomers weren't searched for, and may lie lower. Thresholds of attachment aren't checked against measurements."], "members": [{"member": "e⁻ + MoMe → Mo + CH3⁻", "ωB97M-V": 2.02, "PBE0-D3(BJ)": 2.12, "r²SCAN-D4": 2.07, "B2GP-PLYP-D3(BJ)": 2.15, "CCSD(T)": 1.98}, {"member": "e⁻ + Mo(O)Me → MoO + CH3⁻", "ωB97M-V": 2.83, "PBE0-D3(BJ)": 2.87, "r²SCAN-D4": 2.83, "B2GP-PLYP-D3(BJ)": 2.93, "CCSD(T)": 2.81}, {"member": "e⁻ + MoO2Me → MoO2 + CH3⁻", "ωB97M-V": 2.94, "PBE0-D3(BJ)": 3.04, "r²SCAN-D4": 3.03, "B2GP-PLYP-D3(BJ)": 3.07, "CCSD(T)": 2.97}], "agreement": {"margin": 0.05, "all methods": {"on_each_member's_sign": {"agree": 3, "disagree": 0}, "on_each_pair's_order": {"agree": 3, "disagree": 0}}, "PBE0-D3(BJ) against ωB97M-V": {"on_each_member's_sign": {"agree": 3, "disagree": 0}, "on_each_pair's_order": {"agree": 3, "disagree": 0}, "mean_difference": 0.08, "mean_absolute_difference_as_percent_of_the_mean_size": 3.1, "mean_absolute_difference_in_changes_between_members_as_percent_of_their_mean_size": 6.5}, "r²SCAN-D4 against ωB97M-V": {"on_each_member's_sign": {"agree": 3, "disagree": 0}, "on_each_pair's_order": {"agree": 3, "disagree": 0}, "mean_difference": 0.0467, "mean_absolute_difference_as_percent_of_the_mean_size": 1.8, "mean_absolute_difference_in_changes_between_members_as_percent_of_their_mean_size": 9.8}, "B2GP-PLYP-D3(BJ) against ωB97M-V": {"on_each_member's_sign": {"agree": 3, "disagree": 0}, "on_each_pair's_order": {"agree": 3, "disagree": 0}, "mean_difference": 0.12, "mean_absolute_difference_as_percent_of_the_mean_size": 4.6, "mean_absolute_difference_in_changes_between_members_as_percent_of_their_mean_size": 3.3}, "CCSD(T) against ωB97M-V": {"on_each_member's_sign": {"agree": 3, "disagree": 0}, "on_each_pair's_order": {"agree": 3, "disagree": 0}, "mean_difference": -0.01, "mean_absolute_difference_as_percent_of_the_mean_size": 1.2, "mean_absolute_difference_in_changes_between_members_as_percent_of_their_mean_size": 7.6}}}, {"quantity": "the threshold at 0 K of dissociative ionisation, in eV", "methods_and_checks": ["A threshold is the least energy that an electron has to bring for the parts at rest, with no barrier or resonance calculated, and a negative one means that the step gives out energy. Single points in PySCF, in a triple-zeta basis with diffuse functions (quadruple zeta for CCSD(T)), on ωB97X-D3(BJ) structures, with a shared spin–orbit shift and, unless the value is vertical, zero-point energy. A member may never have been made. Each ion has the lowest form that any start reached. Other isomers weren't searched for, and may lie lower. The check that follows covers only the members that are marked as within it. On 16 measured thresholds of dissociative ionisation (of halomethanes, three hydrides and three carbonyls), ωB97M-V is off by a mean of 0.25 eV (2.1%), which passes the limit of 3% that was set beforehand, as do its trends."], "members": [{"member": "e⁻ + MoMe → Mo⁺ + CH3 + 2 e⁻", "ωB97M-V": 8.99, "PBE0-D3(BJ)": 9.24, "r²SCAN-D4": 9.42, "B2GP-PLYP-D3(BJ)": 9.07, "CCSD(T)": 9.12}, {"member": "e⁻ + Mo(O)Me → MoO⁺ + CH3 + 2 e⁻", "note": "The methods disagree on the spin of MoO⁺: the doublet is lower in ωB97M-V, by up to 0.10 eV. The relaxed MoO⁺ is taken as the quartet in every method.", "ωB97M-V": 10.42, "PBE0-D3(BJ)": 10.43, "r²SCAN-D4": 10.37, "B2GP-PLYP-D3(BJ)": 10.27, "CCSD(T)": 10.27}, {"member": "e⁻ + MoO2Me → MoO2⁺ + CH3 + 2 e⁻", "note": "In the reference determinant of B2GP-PLYP-D3(BJ), MoO2⁺ is a mixture of spins (⟨S²⟩ is 0.91, against 0.75 for a pure doublet), which makes B2GP-PLYP-D3(BJ) less sure.", "ωB97M-V": 11.63, "PBE0-D3(BJ)": 11.65, "r²SCAN-D4": 11.55, "B2GP-PLYP-D3(BJ)": 11.63, "CCSD(T)": 11.48}], "agreement": {"margin": 0.05, "all methods": {"on_each_member's_sign": {"agree": 3, "disagree": 0}, "on_each_pair's_order": {"agree": 3, "disagree": 0}}, "PBE0-D3(BJ) against ωB97M-V": {"on_each_member's_sign": {"agree": 3, "disagree": 0}, "on_each_pair's_order": {"agree": 3, "disagree": 0}, "mean_difference": 0.0933, "mean_absolute_difference_as_percent_of_the_mean_size": 0.9, "mean_absolute_difference_in_changes_between_members_as_percent_of_their_mean_size": 9.1}, "r²SCAN-D4 against ωB97M-V": {"on_each_member's_sign": {"agree": 3, "disagree": 0}, "on_each_pair's_order": {"agree": 3, "disagree": 0}, "mean_difference": 0.1, "mean_absolute_difference_as_percent_of_the_mean_size": 1.8, "mean_absolute_difference_in_changes_between_members_as_percent_of_their_mean_size": 19.3}, "B2GP-PLYP-D3(BJ) against ωB97M-V": {"on_each_member's_sign": {"agree": 3, "disagree": 0}, "on_each_pair's_order": {"agree": 3, "disagree": 0}, "mean_difference": -0.0233, "mean_absolute_difference_as_percent_of_the_mean_size": 0.7, "mean_absolute_difference_in_changes_between_members_as_percent_of_their_mean_size": 8.7}, "CCSD(T) against ωB97M-V": {"on_each_member's_sign": {"agree": 3, "disagree": 0}, "on_each_pair's_order": {"agree": 3, "disagree": 0}, "mean_difference": -0.0567, "mean_absolute_difference_as_percent_of_the_mean_size": 1.4, "mean_absolute_difference_in_changes_between_members_as_percent_of_their_mean_size": 10.6}}}, {"quantity": "the threshold at 0 K of dissociative attachment, with the electron on what remains, in eV", "methods_and_checks": ["A threshold is the least energy that an electron has to bring for the parts at rest, with no barrier or resonance calculated, and a negative one means that the step gives out energy. Single points in PySCF, in a triple-zeta basis with diffuse functions (quadruple zeta for CCSD(T)), on ωB97X-D3(BJ) structures, with a shared spin–orbit shift and, unless the value is vertical, zero-point energy. A member may never have been made. Each ion has the lowest form that any start reached. Other isomers weren't searched for, and may lie lower. Thresholds of attachment aren't checked against measurements."], "members": [{"member": "e⁻ + MoMe → Mo⁻ + CH3", "ωB97M-V": 1.46, "PBE0-D3(BJ)": 1.7, "r²SCAN-D4": 1.62, "B2GP-PLYP-D3(BJ)": 1.53, "CCSD(T)": 1.33}, {"member": "e⁻ + Mo(O)Me → MoO⁻ + CH3", "note": "The methods disagree on the spin of MoO⁻: the sextet is lower in PBE0-D3(BJ) and r²SCAN-D4, by up to 0.23 eV. The relaxed MoO⁻ is taken as the quartet in every method.", "ωB97M-V": 1.7, "PBE0-D3(BJ)": 1.88, "r²SCAN-D4": 1.81, "B2GP-PLYP-D3(BJ)": 1.83, "CCSD(T)": 1.62}, {"member": "e⁻ + MoO2Me → MoO2⁻ + CH3", "ωB97M-V": 0.91, "PBE0-D3(BJ)": 0.91, "r²SCAN-D4": 0.93, "B2GP-PLYP-D3(BJ)": 1.15, "CCSD(T)": 0.95}], "agreement": {"margin": 0.05, "all methods": {"on_each_member's_sign": {"agree": 3, "disagree": 0}, "on_each_pair's_order": {"agree": 3, "disagree": 0}}, "PBE0-D3(BJ) against ωB97M-V": {"on_each_member's_sign": {"agree": 3, "disagree": 0}, "on_each_pair's_order": {"agree": 3, "disagree": 0}, "mean_difference": 0.14, "mean_absolute_difference_as_percent_of_the_mean_size": 10.3, "mean_absolute_difference_in_changes_between_members_as_percent_of_their_mean_size": 30.4}, "r²SCAN-D4 against ωB97M-V": {"on_each_member's_sign": {"agree": 3, "disagree": 0}, "on_each_pair's_order": {"agree": 3, "disagree": 0}, "mean_difference": 0.0967, "mean_absolute_difference_as_percent_of_the_mean_size": 7.1, "mean_absolute_difference_in_changes_between_members_as_percent_of_their_mean_size": 17.7}, "B2GP-PLYP-D3(BJ) against ωB97M-V": {"on_each_member's_sign": {"agree": 3, "disagree": 0}, "on_each_pair's_order": {"agree": 3, "disagree": 0}, "mean_difference": 0.147, "mean_absolute_difference_as_percent_of_the_mean_size": 10.8, "mean_absolute_difference_in_changes_between_members_as_percent_of_their_mean_size": 21.5}, "CCSD(T) against ωB97M-V": {"on_each_member's_sign": {"agree": 3, "disagree": 0}, "on_each_pair's_order": {"agree": 3, "disagree": 0}, "mean_difference": -0.0567, "mean_absolute_difference_as_percent_of_the_mean_size": 6.1, "mean_absolute_difference_in_changes_between_members_as_percent_of_their_mean_size": 21.5}}}]}